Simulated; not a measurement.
{"formula": "CsTl2BS3", "space_group": "P2_1/m", "property": "orbital make-up of the electronic states", "method": {"name": "r²SCAN+rVV10, with Löwdin's projections of the states", "program": "our DFT code", "known_error": "In our tests on 61 crystals, our DFT code and VASP agreed within 0.05 eV on a centre and 1 point on a share nine times in ten, but another choice of orbitals often changes a share by 10 to 60% of itself, and typically moves a centre by 0.1 eV, or by 0.3 for an early metal's d and 0.7 for a metal's p."}, "notes": ["Our DFT code projects the states on free atoms' orbitals, made orthogonal by Löwdin's method, and our own script averages over energy, so counts and shares are approximate.", "A shell's centre is the mean energy of the middle 80% of its filled states, over all its element's atoms, and its marks are the means around their 10% and 90% points. Its count includes its share of the bonds, so a formally empty shell has one too.", "Energies are from the valence-band top, and states are counted down to −17 eV. A shell may have gaps between its marks, so its centre is a mean and needn't be a level. Weight in a distant band can pull a mark far out, and the centre too.", "The shares of the highest filled and the lowest empty state are means over any states that are degenerate with them. Those within 0.3 eV can differ, since a flatter band nearby can outweigh that state.", "The rest of the states lies in shells that aren't named, such as most elements' outer s, or in no orbital, as between the atoms. Most metals' empty p shells aren't projected on, so their neighbours' counts and shares take in part of that weight.", "The empty d shell of Cs isn't projected on, so the other atoms' shares take in part of that weight.", "These states are calculated without spin–orbit coupling, which would split Cs 5p and Tl 6p.", "The remaining notes are on the crystal's structure and ground state.", "The gap in r²SCAN+rVV10 is typically 20 to 30% too narrow, by our tests.", "With spin–orbit coupling a gap in r²SCAN+rVV10 is usually too narrow, so it needn't be nearer the real one than the gap without."], "values": {"filled_shells": {"Cs 5p": {"electrons_per_atom": 5.9, "centre_eV": -8.0, "lower_mark_eV": -8.1, "upper_mark_eV": -7.2}, "Tl 6s": {"electrons_per_atom": 1.8, "centre_eV": -4.31, "lower_mark_eV": -6.0, "upper_mark_eV": -0.8}, "Tl 6p": {"electrons_per_atom": 1.0, "centre_eV": null, "lower_mark_eV": null, "upper_mark_eV": -0.7}, "B 2p": {"electrons_per_atom": 2.3, "centre_eV": null, "lower_mark_eV": null, "upper_mark_eV": -2.4}, "S 3p": {"electrons_per_atom": 4.6, "centre_eV": -2.12, "lower_mark_eV": -5.5, "upper_mark_eV": -0.5}}, "shares_within_0.3_eV_of_the_valence_band_top_percent": {"S 3p": 82, "Tl 6s": 11, "Tl 6p": 5, "the rest": 2}, "shares_within_0.3_eV_of_the_conduction_band_bottom_percent": {"Tl 6p": 68, "S 3p": 7, "B 2p": 6, "Tl 6s": 1, "the rest": 17}, "shares_of_the_highest_filled_state_percent": {"S 3p": 81, "Tl 6s": 14, "Tl 6p": 3, "the rest": 2}, "shares_of_the_lowest_empty_state_percent": {"Tl 6p": 73, "S 3p": 4, "B 2p": 2, "the rest": 20}}, "structure": {"cell": {"a": 5.681, "b": 9.745, "c": 6.987, "beta": 95.23}, "sites": [["Cs", "2e", 0.2017, 0.25, 0.0453], ["Tl", "4f", 0.2594, 0.5424, 0.6467], ["B", "2e", 0.5966, 0.25, 0.7141], ["S", "2e", 0.3359, 0.25, 0.5389], ["S", "4f", 0.2844, 0.5861, 0.2001]], "relaxed_in": "r²SCAN+rVV10", "starting_structure": "a calculated one, made by putting other elements into a structure from the Materials Project or the Crystallography Open Database and relaxing it with the learned potential PET-OMat"}, "ground_state": {"method": "r²SCAN+rVV10", "program": "our DFT code", "energy_above_hull_meV_per_atom": 0, "magnetic_order": "none"}, "notes_on_the_results": {"notes": ["Part of Tl 6p lies far down, among the s bands, which pull its lower mark down to −12.1 eV, and can pull its centre too, which comes out at −3.42 eV, so neither is given as a value.", "Part of B 2p lies far down, among the s bands, which pull its lower mark down to −12.3 eV, and can pull its centre too, which comes out at −6.35 eV, so neither is given as a value.", "The highest energy at which Cs 5p holds most of the states is −7.78 eV, and the next band begins 1.45 eV above that."]}, "run_times": {"this_property": ["Our DFT code, r²SCAN+rVV10 single point with density of states (14 atoms, 60 k-points, 480-point k-mesh for the density of states): 48 s on 16 vCPUs (Intel Xeon)."]}}